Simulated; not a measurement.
{"formula": "Ba2CaAg3Bi4", "space_group": "P-4m2", "property": "electric field gradients and quadrupole couplings", "method": {"name": "r²SCAN+rVV10", "program": "dft", "known_error": "In our tests on 74 crystals, 83 quadrupole couplings of various elements lay typically 10% from the measured ones, and within 25% four times in five, though small ones can be far off."}, "notes": ["The gradients are for atoms at rest. Vzz is the tensor's principal value of largest size. A coupling is the size of eQVzz/h, for the isotope's tabulated quadrupole moment Q (Stone, IAEA, INDC(NDS)-0833, 2021, and for Bi arXiv:2503.19488). A site's number counts its element's sites in the structure's order. The gradients are calculated with harder PAW data than usual, which can change the gradients at elements other than Bi by about a tenth.", "Spin–orbit coupling is left out, which can move the gradients at and beside Bi. In our tests it moved some heavy elements' by next to nothing, and Bi's in Bi₂Se₃ by over half."], "caution": "Some of these results are doubtful; see the notes after them.", "structure": {"cell": {"a": 4.96, "c": 12.45}, "sites": [["Ba", "2g", 0, 0.5, 0.2659], ["Ca", "1a", 0, 0, 0], ["Ag", "1b", 0.5, 0.5, 0], ["Ag", "2g", 0, 0.5, 0.6275], ["Bi", "1c", 0.5, 0.5, 0.5], ["Bi", "1d", 0, 0, 0.5], ["Bi", "2g", 0, 0.5, 0.8532]], "relaxed_in": "r²SCAN+rVV10", "starting_structure": "a calculated one from the Alexandria database"}, "values": {"sites": {"Ba": {"Vzz_1e21_V_per_m2": 3.04, "asymmetry": 0.45, "isotope": "137Ba", "quadrupole_coupling_size_MHz": 17.4, "highest_NQR_line_MHz": 8.97}, "Ca": {"Vzz_1e21_V_per_m2": -0.6, "asymmetry": 0.0, "isotope": "43Ca", "quadrupole_coupling_size_MHz": 0.591, "highest_NQR_line_MHz": 0.127}, "Ag1": {"Vzz_1e21_V_per_m2": -1.07, "asymmetry": 0.0}, "Ag2": {"Vzz_1e21_V_per_m2": -3.42, "asymmetry": 0.11}, "Bi1": {"Vzz_1e21_V_per_m2": -65.0, "asymmetry": 0.0, "Vzz_axis": "along c", "isotope": "209Bi", "quadrupole_coupling_size_MHz": 664, "highest_NQR_line_MHz": 111}, "Bi2": {"Vzz_1e21_V_per_m2": -66.2, "asymmetry": 0.0, "Vzz_axis": "along c", "isotope": "209Bi", "quadrupole_coupling_size_MHz": 675, "highest_NQR_line_MHz": 113}, "Bi3": {"Vzz_1e21_V_per_m2": -47.3, "asymmetry": 0.14, "Vzz_axis": "at right angles to c", "isotope": "209Bi", "quadrupole_coupling_size_MHz": 483, "highest_NQR_line_MHz": 80.3}}}, "ground_state": {"method": "r²SCAN+rVV10", "program": "dft", "energy_above_hull_meV_per_atom": 32, "magnetic_order": "none"}, "notes_on_the_results": {"notes": ["By Löwdin's projections, Bi1's p orbital along the axis of Vzz holds 1.40 electrons, and the two across it 1.08 each on average; Bi2's p orbital along the axis of Vzz holds 1.40 electrons, and the two across it 1.08 each on average; Bi3's p orbital along the axis of Vzz holds 1.44 electrons, and the two across it 1.32 each on average. These counts move charge from anions to cations, so they compare only between sites with like neighbours, and to about 0.03 electron. In our tests such counts followed large changes of a gradient, but not always those of about 10%.", "At Ba, Ca, Ag1 and Ag2, a coarser mesh of k-points may change the gradient by up to a quarter, or by 0.04 × 10²¹ V/m² where it is small."]}, "run_times": {"this_property": ["r²SCAN+rVV10 single point with electric field gradients, 2 runs (10 atoms, 800 eV cutoff): 78 s (600 k-points) and 2.4 min (1,296 k-points) on 16 vCPUs (AMD EPYC).", "r²SCAN+rVV10 single point (10 atoms, 294 k-points): 67 s on 4 vCPUs (AMD EPYC).", "Together these used 64 vCPU-minutes."]}}